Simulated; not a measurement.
{"formula": "Y2RhPtGa4", "space_group": "Amm2", "property": "optical response and colour of a metal", "method": {"name": "r²SCAN", "program": "dft", "known_error": "In our tests on 21 metals, its reflectance near 633 nm missed the measured one by 4 percentage points in the median, but by 19 to 28 in copper, TiN and AuAl₂, and in an earlier test by 38 in VN."}, "notes": ["The spectrum is that of independent particles, without local fields or spin–orbit coupling. The free electrons' damping isn't calculated, but taken as 0.1 eV. The transitions between bands are smeared by 0.1 eV, and their lifetimes, which would smooth peaks and dips, are left out.", "A reflectance is a flat surface's at normal incidence, and the colour is that of its mirror reflection in daylight. They and ε are means over polarisations. The film is free-standing and has that mean ε, and the sunlight is AM1.5G. The sphere is far smaller than the wavelength, and a value for a range is a mean over photon energy.", "The lowest plasmon is taken as the first energy at which ε₁ rises through zero with an ε₂ under 2, or under 5 if that zero is sharp. The strongest peak of energy loss can lie far higher. Over 8 eV ε₁ often grazes zero, so the plasmon can be many eV wide, and another zero could have counted. Its energy hasn't been tested against measurement."], "values": {"unscreened_plasma_energy_of_free_electrons_eV": 4.47, "least_unscreened_plasma_energy_over_polarisations_eV": 3.84, "polarisation_of_plasmon_and_onset": "along b", "lowest_plasmon_eV": 14.31, "interband_onset_eV": null, "reflectance_percent": {"450 nm": 48, "550 nm": 52, "633 nm": 55, "650 nm": 54}, "permittivity_at_633_nm": {"ε1": -0.83, "ε2": 21}, "interband_ε2": {"0.5 eV": 37, "0.75 eV": 28, "1 eV": 21, "1.25 eV": 16, "1.5 eV": 20, "2 eV": 20, "3 eV": 12, "5 eV": 10}, "plasmonic_quality_−ε1/ε2_at_633_nm": 0.04, "colour_CIELAB": {"L*": 77, "a*": 2, "b*": 5, "C*": 6}, "sunlight_absorbed_by_an_opaque_piece_percent": 44, "daylight_through_a_10_nm_film_percent": 28, "width_of_hyperbolic_range_eV": 0.0, "absorption_of_a_small_sphere_in_water_um2_per_um3": {"400 to 700 nm": 18, "700 to 1350 nm": 6.3}, "mean_interband_ε2_from_800_to_2500_nm": 23}, "structure": {"cell": {"a": 6.648, "b": 4.327, "c": 10.141}, "sites": [["Y", "2a", 0, 0, 0], ["Y", "2b", 0.5, 0, 0.1652], ["Rh", "2a", 0, 0, 0.2856], ["Pt", "2b", 0.5, 0, 0.8773], ["Ga", "4c", 0.1932, 0, 0.7144], ["Ga", "4c", 0.3024, 0, 0.4471]], "relaxed_in": "r²SCAN", "starting_structure": "a calculated one from the Open Quantum Materials Database"}, "ground_state": {"method": "r²SCAN", "program": "dft", "energy_above_hull_meV_per_atom": 23, "magnetic_order": "none"}, "notes_on_the_results": {"notes": ["The free electrons' plasma energy is 4.47 eV (3.8 along a, 5.2 along b and 4.3 along c). The plasmon is given for light polarised along b, where the crystal conducts best. That polarisation's ε₁ first rises through zero at 1.77 eV, but with an ε₂ of 13 that is too damped to count as a plasmon. The lowest zero that is sharp, or has little loss, is the plasmon at 14.31 eV.", "Up to 8 eV, the mean ε₂ of the transitions between bands has a local peak of 24 at 1.6 eV. For light polarised along b, the ε₂ of the transitions between bands is already over 1 at 0.3 eV, the lowest energy that is looked at, so no onset is given. A clear window, in which it stays under 1 just above the plasmon, is looked for only where the plasmon lies under 5 eV.", "At 633 nm, by axis, ε is −5.2 + 24i along a, −0.76 + 16i along b and 3.5 + 23i along c. Depending on the polarisation, it reflects 61% along a, 51% along b and 53% along c, a contrast of 10 points.", "The absorption of a small sphere of it in water has no strong, clear peak between 0.5 and 5 eV, but rises to 50 μm² per μm³ by 5 eV. The sphere's plasmon needs ε₁ near −3.5 and a small ε₂.", "From 2.85 eV to 5.07 eV, ε₁ is negative for one polarisation and positive for another, and that is the widest of several such stretches. But to count as hyperbolic it has to be larger in size than ε₂ in both, and no such range is 0.05 eV wide. Within that stretch it comes nearest at 3.21 eV, where ε is 2.1 + 11i along a, 2.5 + 7.9i along b and −3.8 + 12i along c."]}, "run_times": {"this_property": ["r²SCAN single point with independent-particle optics (8 atoms, 480 k-points, 240-point k-mesh for the optics, 120 bands, k·p interpolation between the k-points): 1.9 min on 4 vCPUs (AMD EPYC)."]}}